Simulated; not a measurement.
{"formula": "Ba3LaBiS6", "space_group": "R-3c", "property": "electronic permittivity and Born charges", "method": {"name": "HSE06 perturbation theory, with the ions held, on the structure from r²SCAN+rVV10", "program": "dft", "known_error": "In our tests of HSE06 on 19 crystals without moments, the electronic permittivity was typically 2% from the measured one, and at worst 35% too low."}, "notes": ["The indices and the reflectance, at normal incidence, hold well below the gap and above the vibrations, and the polarisability is by Clausius and Mossotti's relation. A single permittivity is a mean over directions, and the single index and the reflectance follow from the mean electronic permittivity. The principal indices are listed lowest first, and the birefringence is their spread.", "Tensors have x along a and y in the plane of a and b, and a Born tensor is that of the atom at its site's listed position, with a row for each direction of the field.", "The structure's stability wasn't tested in HSE06.", "The values leave out spin–orbit coupling.", "The remaining notes are on the crystal's structure and ground state.", "Without spin–orbit coupling, the gap in r²SCAN+rVV10 of a compound of Pb, Bi or Po can be far wider than the real one, as it is in PbTe and Bi₂Te₃.", "With spin–orbit coupling a gap in r²SCAN+rVV10 is usually too narrow, so it needn't be nearer the real one than the gap without."], "values": {"electronic_permittivity": 5.74, "refractive_index": 2.4, "principal_refractive_indices": [2.335, 2.335, 2.514], "birefringence": 0.179, "reflectance_below_the_gap": 0.169, "electronic_polarisability_Å3_per_formula_unit": 46.1, "electronic_permittivity_tensor": [[5.45, 0, 0], [0, 5.45, 0], [0, 0, 6.32]], "born_charges_e": [{"site": "Ba", "mean": 2.81, "tensor": [[2.91, 0, 0], [0, 3.08, 0.42], [0, 0.21, 2.43]]}, {"site": "La", "mean": 3.44, "tensor": [[2.28, 0, 0], [0, 2.28, 0], [0, 0, 5.78]]}, {"site": "Bi", "mean": 4.57, "tensor": [[3.86, 0.14, 0], [-0.14, 3.86, 0], [0, 0, 5.98]]}, {"site": "S", "mean": -2.74, "tensor": [[-2.12, 0.65, -0.25], [0.42, -2.92, 0.52], [-0.29, 0.46, -3.18]]}]}, "structure": {"cell": {"a": 12.252, "c": 14.537}, "sites": [["Ba", "18e", 0.3806, 0, 0.25], ["La", "6a", 0, 0, 0.25], ["Bi", "6b", 0, 0, 0], ["S", "36f", 0.0273, 0.1911, 0.3822]], "relaxed_in": "r²SCAN+rVV10", "starting_structure": "a guess, made by putting other elements into another crystal's structure, and relaxing or resizing it with learned potentials"}, "ground_state": {"method": "r²SCAN+rVV10", "program": "dft", "energy_above_hull_meV_per_atom": 0, "magnetic_order": "none"}, "run_times": {"this_property": ["HSE06 single point (22 atoms, 2×2×2 k-mesh): 19 s on 16 vCPUs (AMD EPYC).", "HSE06 DFPT permittivity and Born charges with their ground state (22 atoms, 2×2×2 k-mesh, further k-points of its own for the field's response): 51 s on 32 vCPUs (AMD EPYC).", "Together these used 32 vCPU-minutes."]}}